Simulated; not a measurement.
{"formula": "Ti3Te4", "space_group": "C2/m", "property": "vacancy", "of": {"defect": "Ti vacancy", "site": ["Ti", "2a", 0, 0, 0], "charge": 0}, "method": {"name": "r²SCAN+rVV10 supercell, relaxed in a fixed cell", "program": "dft", "known_error": "In 25 pure metals the vacancy's energy was 0.3 eV from the measured one on average and up to 1.1 eV off; no alloy or metallic compound was checked, and of magnetic compounds only two oxides, whose O vacancies were 0.3 and 0.9 eV too high."}, "notes": ["It is in a ferrimagnetic supercell of 56 atoms that repeats every 10.4 Å.", "In the compound the chemical potential of Ti is at most its element's, and wherever it is lower, the vacancy costs less by as much.", "An element's sites are numbered in the order in which the structure lists them.", "The values leave out spin–orbit coupling.", "The remaining notes are on the crystal's structure and ground state.", "r²SCAN+rVV10 can give a metal moments that are too large, or that the real one lacks, and can choose the wrong order."], "structure": {"cell": {"a": 14.501, "b": 3.855, "c": 6.981, "beta": 117.95}, "sites": [["Ti", "2a", 0, 0, 0], ["Ti", "4i", 0.2505, 0, 0.298], ["Te", "4i", 0.1091, 0, 0.4516], ["Te", "4i", 0.3635, 0, 0.0312]], "relaxed_in": "r²SCAN+rVV10", "starting_structure": "a calculated one from the Materials Project"}, "values": {"formation_energy_with_its_atom_put_in_its_element_eV": 1.11, "the_same_with_no_atom_moved_eV": 1.21, "element_as": "ω-Ti (space group P6/mmm, lower in r²SCAN+rVV10 than its usual form)", "change_of_net_moment_muB": 2.9}, "ground_state": {"method": "r²SCAN+rVV10", "program": "dft", "energy_above_hull_meV_per_atom": 0, "magnetic_order": "ferrimagnetic"}, "notes_on_the_results": {"notes": ["Of the sites that DFT relaxed, the cheapest is Ti1.", "Relaxing moves the nearest atoms: 6 Te by 0.05 Å inwards on average; 2 Ti by 0.01 Å outwards on average.", "A learned potential (PET-OMat) gave DFT its first guesses, and found no other low minimum by pushing the atoms around this vacancy. Also relaxed: Ti2, 0.46 eV higher (its largest move is Te's 0.19 Å). That comparison is only on the relaxation's coarser k-points."]}, "run_times": {"this_property": ["The learned potential PET-OMat, relaxations of a supercell with a vacancy (55 atoms, 2 defect positions): 41 s on 16 vCPUs (AMD EPYC).", "r²SCAN+rVV10 relaxation in a fixed cell, 3 runs (18 k-points, spin-polarised, 5 steps): from 2.7 min (55 atoms) to 3.4 min (56 atoms) on 16 vCPUs (AMD EPYC), summing to 9.2 min.", "r²SCAN+rVV10 single point, 4 runs (spin-polarised): from 2.0 min (55 atoms, 18 k-points) to 4.4 min (55 atoms, 108 k-points) on 16 vCPUs (AMD EPYC), summing to 11 min.", "r²SCAN+rVV10 single point (7 atoms, 144 k-points, spin-polarised): 21 s on 4 vCPUs (AMD EPYC).", "Together these used 5.7 vCPU-hours.", "Its runs, timed or not, include those on the perfect crystal, but not any shared ones behind its element's energy."]}}